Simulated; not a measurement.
{"formula": "Sc6Ge2As3Te", "space_group": "C2/m", "property": "optical response and colour of a metal", "method": {"name": "r²SCAN", "program": "dft", "known_error": "In our tests on 21 metals, its reflectance near 633 nm missed the measured one by 4 percentage points in the median, but by 19 to 28 in copper, TiN and AuAl₂, and in an earlier test by 38 in VN."}, "notes": ["The spectrum is that of independent particles, without local fields or spin–orbit coupling. The free electrons' damping isn't calculated, but taken as 0.1 eV. The transitions between bands are smeared by 0.1 eV, and their lifetimes, which would smooth peaks and dips, are left out.", "A reflectance is a flat surface's at normal incidence, and the colour is that of its mirror reflection in daylight. They and ε are means over polarisations. The film is free-standing and has that mean ε, and the sunlight is AM1.5G. The sphere is far smaller than the wavelength, and a value for a range is a mean over photon energy.", "The lowest plasmon is taken as the first energy at which ε₁ rises through zero with an ε₂ under 2, or under 5 if that zero is sharp. The strongest peak of energy loss can lie far higher. Over 8 eV ε₁ often grazes zero, so the plasmon can be many eV wide, and another zero could have counted. Its energy hasn't been tested against measurement."], "values": {"unscreened_plasma_energy_of_free_electrons_eV": 2.81, "least_unscreened_plasma_energy_over_polarisations_eV": 2.4, "polarisation_of_plasmon_and_onset": "in the direction in which the crystal conducts best", "lowest_plasmon_eV": 16.84, "interband_onset_eV": null, "reflectance_percent": {"450 nm": 43, "550 nm": 39, "633 nm": 40, "650 nm": 40}, "permittivity_at_633_nm": {"ε1": 6.3, "ε2": 12}, "interband_ε2": {"0.5 eV": 29, "0.75 eV": 22, "1 eV": 15, "1.25 eV": 13, "1.5 eV": 12, "2 eV": 12, "3 eV": 13, "5 eV": 8.1}, "colour_CIELAB": {"L*": 69, "a*": 1, "b*": -3, "C*": 3}, "sunlight_absorbed_by_an_opaque_piece_percent": 56, "daylight_through_a_10_nm_film_percent": 35, "width_of_hyperbolic_range_eV": 0.0, "absorption_of_a_small_sphere_in_water_um2_per_um3": {"400 to 700 nm": 13, "700 to 1350 nm": 7.6}, "mean_interband_ε2_from_800_to_2500_nm": 17}, "structure": {"cell": {"a": 17.203, "b": 3.869, "c": 7.986, "beta": 103.88}, "sites": [["Sc", "4i", 0.1675, 0, 0.0881], ["Sc", "4i", 0.1744, 0, 0.5868], ["Sc", "4i", 0.4977, 0, 0.2289], ["Ge", "4i", 0.3328, 0, 0.1654], ["As", "2a", 0, 0, 0], ["As", "4i", 0.3366, 0, 0.666], ["Te", "2c", 0, 0, 0.5]], "relaxed_in": "r²SCAN", "starting_structure": "a calculated one from the Alexandria database"}, "ground_state": {"method": "r²SCAN", "program": "dft", "energy_above_hull_meV_per_atom": 78, "magnetic_order": "none"}, "notes_on_the_results": {"notes": ["The free electrons' plasma energy is 2.81 eV (3.4 along b, 2.6 at 49° from a and 2.4 at 35° from c). The plasmon is given for light polarised in the direction in which the crystal conducts best. That polarisation's ε₁ first rises through zero at 1.21 eV, but with an ε₂ of 11 that is too damped to count as a plasmon. The lowest zero that is sharp, or has little loss, is the plasmon at 16.84 eV.", "For light polarised in the direction in which the crystal conducts best, the ε₂ of the transitions between bands is already over 1 at 0.3 eV, the lowest energy that is looked at, so no onset is given. A clear window, in which it stays under 1 just above the plasmon, is looked for only where the plasmon lies under 5 eV.", "At 633 nm, depending on the polarisation, the reflectance runs from 38 to 43%, a contrast of 6 points by the unrounded values.", "The absorption of a small sphere of it in water has no strong, clear peak between 0.5 and 5 eV, but rises to 58 μm² per μm³ by 5 eV. The sphere's plasmon needs ε₁ near −3.5 and a small ε₂.", "From 4.11 eV to 5.18 eV, ε₁ is negative for one polarisation and positive for another, and that is the widest of several such stretches. But to count as hyperbolic it has to be larger in size than ε₂ in both, and no such range is 0.05 eV wide. Within that stretch it comes nearest at 4.55 eV, where ε is −0.47 + 9.1i along b and 0.48 + 9.2i at 19° from a."]}, "run_times": {"this_property": ["r²SCAN single point with independent-particle optics (12 atoms, 270 k-points, 183 bands, k·p interpolation between the k-points): 63 s on 16 vCPUs (AMD EPYC)."]}}